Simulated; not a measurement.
{"formula": "La4CoRu", "space_group": "P2_1/c", "property": "plasma frequency and Fermi velocity", "method": {"name": "r²SCAN", "program": "The DFT code and BoltzTraP2 26.3.1", "known_error": "In our tests on 28 metals, its plasma frequencies missed the measured ones by 13% in the median and were mostly too high, most of all in the magnets Fe and FeSn, at 1.7 and 2.6 times the measured."}, "notes": ["BoltzTraP2 interpolated the bands from 436 irreducible k-points. The sums over the Fermi surface are at 300 K, without spin–orbit coupling. The plasma frequency is Drude's, unscreened. All electrons are taken to have one mean free path λ, which isn't calculated. Correlations that make electrons heavier are left out.", "The remaining notes are on the crystal's structure and ground state.", "r²SCAN puts the magnetic metals Cr, Fe and Co too low in energy beside many of their compounds, so one that has been made can seem unstable, most of all where that element is among its competing phases."], "structure": {"cell": {"a": 7.911, "b": 6.633, "c": 7.892, "beta": 115.65}, "sites": [["La", "4e", 0.1588, 0.2141, 0.3206], ["La", "4e", 0.3336, 0.7107, 0.6513], ["Co", "2a", 0, 0, 0], ["Ru", "2d", 0.5, 0, 0.5]], "relaxed_in": "r²SCAN", "starting_structure": "a calculated one from the Alexandria database"}, "values": {"plasma_frequency_eV": 2.13, "rms_fermi_velocity_1e5_m_per_s": 2.9, "resistivity_times_mean_free_path_1e-16_ohm_m2": 33.5, "lowest_plasma_frequency_eV": 1.66, "highest_plasma_frequency_eV": 2.81, "resistivity_times_mean_free_path_along_best_axis_1e-16_ohm_m2": 20.2, "resistivity_times_mean_free_path_along_worst_axis_1e-16_ohm_m2": 57.2}, "ground_state": {"method": "r²SCAN", "program": "dft", "energy_above_hull_meV_per_atom": 74, "magnetic_order": "none"}, "notes_on_the_results": {"notes": ["The plasma frequency is 2.81 eV along [101], 1.73 along [10−1] and 1.66 along b, with a root mean square of 2.13. On their own k-mesh, these sums have 0.64 states per eV and atom at the Fermi level.", "The resistivity times λ is 20.2 × 10⁻¹⁶ Ω m² along [101], 44.4 along [10−1] and 57.2 along b, with a harmonic mean of 33.5."]}, "run_times": {"this_property": ["r²SCAN single point with band energies, 5 runs (12 atoms, 120 k-points): from 21 s (bands at 65 k-points) to 65 s (bands at 320 k-points) on 16 vCPUs (AMD EPYC), summing to 3.6 min.", "BoltzTraP2, band interpolation and Boltzmann transport, 3 runs (12 atoms, 8 bands): from 3 s (65 irreducible k-points) to 4 s (436 irreducible k-points) on 4 vCPUs (AMD EPYC), summing to 10 s.", "Together these used 59 vCPU-minutes."]}}